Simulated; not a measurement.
{"formula": "Y2SeS2", "space_group": "Immm", "property": "infrared spectrum", "method": {"name": "r²SCAN+rVV10, from the harmonic vibrations at Γ and the Born charges, with the response to a field in r²SCAN", "program": "dft", "known_error": "In our tests of r²SCAN on 200 measured infrared and Raman lines of 41 crystals, half of the frequencies were within 1.6% and nine in ten within 7%, soft ones worst, but no intensity was compared with a measurement."}, "notes": ["By symmetry, the optical modes are 2Ag + 2B2g + 2B3g, seen in Raman spectra alone; and 2B1u + 2B2u + 2B3u, seen in infrared spectra alone.", "Only a few kinds of bond are examined in naming a mode's motion, so it may also stretch others.", "The lines are at their harmonic, transverse frequencies. Stability away from Γ wasn't calculated. Intensities are areas, averaged over directions and for a mole of the formula as it's written. A relative one has the largest as 100, and is null where symmetry forbids the line. Brackets give the direction of the field that is absorbed. Only the main shares of the kinetic energy are given.", "The remaining notes are on the crystal's structure and ground state.", "The gap in r²SCAN+rVV10 is typically 20 to 30% too narrow, by our tests."], "structure": {"cell": {"a": 4.02, "b": 5.37, "c": 12.638}, "sites": [["Y", "4i", 0, 0, 0.1608], ["Se", "2b", 0, 0.5, 0.5], ["S", "4j", 0.5, 0, 0.306]], "relaxed_in": "r²SCAN+rVV10", "starting_structure": "a calculated one, made by putting other elements into a structure from the Materials Project or the Crystallography Open Database and relaxing it with the learned potential PET-OMat"}, "values": {"infrared_active_lines": 6, "strongest_line_cm-1": 258, "its_intensity_km_per_mol": 1054, "total_intensity_km_per_mol": 2574, "highest_polar_longitudinal_frequency_cm-1": 372, "lines": [{"frequency_cm-1": 63, "symmetry": "B2u (∥ b)", "relative_intensity": 2, "raman_active": false, "kinetic_energy": "Se 75%, Y 20%"}, {"frequency_cm-1": 114, "symmetry": "B2g", "relative_intensity": null, "raman_active": true, "kinetic_energy": "Y 90%"}, {"frequency_cm-1": 116, "symmetry": "B3g", "relative_intensity": null, "raman_active": true, "kinetic_energy": "Y 93%"}, {"frequency_cm-1": 160, "symmetry": "B3u (∥ a)", "relative_intensity": 24, "raman_active": false, "kinetic_energy": "Se 75%, Y 21%", "motion": "stretches Y–Se"}, {"frequency_cm-1": 171, "symmetry": "Ag", "relative_intensity": null, "raman_active": true, "kinetic_energy": "Y 61%, S 39%"}, {"frequency_cm-1": 190, "symmetry": "B1u (∥ c)", "relative_intensity": 36, "raman_active": false, "kinetic_energy": "Se 67%, Y 33%", "motion": "stretches Y–Se"}, {"frequency_cm-1": 208, "symmetry": "B3u (∥ a)", "relative_intensity": 60, "raman_active": false, "kinetic_energy": "S 76%, Y 24%", "motion": "stretches Y–S"}, {"frequency_cm-1": 232, "symmetry": "B2g", "relative_intensity": null, "raman_active": true, "kinetic_energy": "S 90%", "motion": "stretches Y–S"}, {"frequency_cm-1": 245, "symmetry": "Ag", "relative_intensity": null, "raman_active": true, "kinetic_energy": "S 61%, Y 39%", "motion": "stretches Y–S"}, {"frequency_cm-1": 247, "symmetry": "B1u (∥ c)", "relative_intensity": 22, "raman_active": false, "kinetic_energy": "S 80%", "motion": "stretches Y–S"}, {"frequency_cm-1": 258, "symmetry": "B2u (∥ b)", "relative_intensity": 100, "raman_active": false, "kinetic_energy": "S 75%, Y 25%", "motion": "stretches Y–S"}, {"frequency_cm-1": 313, "symmetry": "B3g", "relative_intensity": null, "raman_active": true, "kinetic_energy": "S 93%", "motion": "stretches Y–S"}]}, "ground_state": {"method": "r²SCAN+rVV10", "program": "dft", "energy_above_hull_meV_per_atom": 14, "magnetic_order": "none"}, "notes_on_the_results": {"notes": ["The Born charges, as means over directions and each element's atoms, are 3.85 for Y, −2.57 for Se and −2.57 for S. A line's dipole needn't follow from the mean Born charges, since their principal values run from −3.60 to −0.81 for Se and from −3.48 to −1.85 for S."]}, "run_times": {"this_property": ["r²SCAN+rVV10 finite-difference Γ-point phonons with their ground state (5 atoms, 135 k-points): 20 s on 16 vCPUs (AMD EPYC).", "r²SCAN DFPT permittivity and Born charges with their ground state (5 atoms, 135 k-points, further k-points of its own for the field's response): 33 s on 4 vCPUs (AMD EPYC).", "Together these used 7.5 vCPU-minutes."]}}